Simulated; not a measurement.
{"formula": "CsRbTl2Te2", "space_group": "P-3m1", "property": "electric field gradients and quadrupole couplings", "method": {"name": "r²SCAN+rVV10", "program": "dft", "known_error": "In our tests on 74 crystals, 83 quadrupole couplings of various elements lay typically 10% from the measured ones, and within 25% four times in five, though small ones can be far off."}, "notes": ["The gradients are for atoms at rest. Vzz is the tensor's principal value of largest size. A coupling is the size of eQVzz/h, for the isotope's tabulated quadrupole moment Q (Stone, IAEA, INDC(NDS)-0833, 2021).", "Spin–orbit coupling is left out, which can move the gradients at and beside Tl and Te. In our tests it moved some heavy elements' by next to nothing, and Bi's in Bi₂Se₃ by over half.", "We haven't compared a gradient at Tl with measurement, so the known error doesn't cover it.", "The remaining notes are on the crystal's structure and ground state.", "The gap in r²SCAN+rVV10 is typically 20 to 30% too narrow, by our tests.", "With spin–orbit coupling a gap in r²SCAN+rVV10 is usually too narrow, so it needn't be nearer the real one than the gap without."], "structure": {"cell": {"a": 5.851, "c": 7.861}, "sites": [["Cs", "1a", 0, 0, 0], ["Rb", "1b", 0, 0, 0.5], ["Tl", "2d", "1/3", "2/3", 0.2967], ["Te", "2d", "1/3", "2/3", 0.7202]], "relaxed_in": "r²SCAN+rVV10", "starting_structure": "a calculated one from the Alexandria database"}, "values": {"sites": {"Cs": {"Vzz_1e21_V_per_m2": 6.72, "asymmetry": 0.0, "isotope": "133Cs", "quadrupole_coupling_size_MHz": 0.558, "highest_NQR_line_MHz": 0.12}, "Rb": {"Vzz_1e21_V_per_m2": 4.53, "asymmetry": 0.0, "Vzz_axis": "along c (towards a neighbouring Cs)", "isotope": "87Rb", "quadrupole_coupling_size_MHz": 14.6, "highest_NQR_line_MHz": 7.3}, "Tl": {"Vzz_1e21_V_per_m2": 2.47, "asymmetry": 0.0}, "Te": {"Vzz_1e21_V_per_m2": -1.81, "asymmetry": 0.0}}}, "ground_state": {"method": "r²SCAN+rVV10", "program": "dft", "energy_above_hull_meV_per_atom": 25, "magnetic_order": "none"}, "run_times": {"this_property": ["r²SCAN+rVV10 single point with electric field gradients (6 atoms, 240 k-points): 25 s on 4 vCPUs (Intel Xeon)."]}}